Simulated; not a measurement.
{"formula": "Ba5Ga6O14", "space_group": "Cmc2_1", "property": "dielectric response", "method": {"name": "r²SCAN perturbation theory, at 0 K", "program": "dft", "known_error": "In our tests against measurements, in r²SCAN, electronic permittivities of main-group and closed-shell compounds were typically 4% too high (65 crystals), and static ones under 20 were 4% off (85, mostly measured at room temperature)."}, "notes": ["The indices and the reflectance, at normal incidence, hold well below the gap and above the vibrations, and the polarisability is by Clausius and Mossotti's relation. A single permittivity is a mean over directions, and the single index and the reflectance follow from the mean electronic permittivity. The principal indices are listed lowest first, and the birefringence is their spread.", "Tensors have x along a and y in the plane of a and b, and a Born tensor is that of the atom at its site's listed position, with a row for each direction of the field. An element's sites are numbered in the structure's order.", "The listed frequencies are harmonic, at Γ and transverse, with each degenerate set given once. Stability away from Γ wasn't calculated.", "The static permittivity is for a cell that keeps its shape, so it leaves out any part from a piezoelectric strain.", "The remaining notes are on the crystal's structure and ground state.", "The gap in r²SCAN is typically 20 to 30% too narrow, by our tests."], "caution": "Some of these results are doubtful; see the notes after them.", "structure": {"cell": {"a": 12.083, "b": 11.72, "c": 11.445}, "sites": [["Ba", "4a", 0, 0.0113, 0], ["Ba", "8b", 0.1433, 0.3345, 0.0407], ["Ba", "8b", 0.1539, 0.3652, 0.4706], ["Ga", "4a", 0, 0.1987, 0.2796], ["Ga", "4a", 0, 0.4922, 0.7584], ["Ga", "8b", 0.1364, 0.1545, 0.7362], ["Ga", "8b", 0.2413, 0.0959, 0.2573], ["O", "4a", 0, 0.1615, 0.6653], ["O", "4a", 0, 0.1936, 0.1234], ["O", "4a", 0, 0.355, 0.3132], ["O", "4a", 0, 0.494, 0.5995], ["O", "8b", 0.128, 0.4428, 0.8367], ["O", "8b", 0.127, 0.1434, 0.3569], ["O", "8b", 0.1504, 0.151, 0.8935], ["O", "8b", 0.2056, 0.0261, 0.6616], ["O", "8b", 0.2183, 0.2764, 0.6709]], "relaxed_in": "r²SCAN", "starting_structure": "a calculated one from the Materials Project"}, "values": {"static_permittivity": 10.2, "electronic_permittivity": 3.42, "ionic_permittivity": 6.82, "refractive_index": 1.85, "principal_refractive_indices": [1.842, 1.845, 1.86], "birefringence": 0.019, "reflectance_below_the_gap": 0.089, "electronic_polarisability_Å3_per_formula_unit": 43.2, "static_permittivity_tensor": [[10.4, 0, 0], [0, 11.8, 0], [0, 0, 8.52]], "electronic_permittivity_tensor": [[3.46, 0, 0], [0, 3.39, 0], [0, 0, 3.4]], "born_charges_e": [{"site": "Ba1", "mean": 2.63, "tensor": [[2.41, 0, 0], [0, 2.81, 0.09], [0, 0.03, 2.66]]}, {"site": "Ba2", "mean": 2.64, "tensor": [[2.42, -0.05, -0.03], [0.01, 2.76, -0.11], [-0.02, -0.05, 2.73]]}, {"site": "Ba3", "mean": 2.67, "tensor": [[2.81, -0.3, 0.11], [-0.29, 2.31, -0.04], [0.06, -0.03, 2.91]]}, {"site": "Ga1", "mean": 2.63, "tensor": [[2.84, 0, 0], [0, 2.54, -0.2], [0, 0.01, 2.5]]}, {"site": "Ga2", "mean": 2.74, "tensor": [[2.93, 0, 0], [0, 2.53, -0.08], [0, 0.04, 2.75]]}, {"site": "Ga3", "mean": 2.69, "tensor": [[2.77, 0.02, 0.17], [0.08, 2.68, 0.06], [0, -0.05, 2.61]]}, {"site": "Ga4", "mean": 2.73, "tensor": [[2.87, -0.11, -0.02], [-0.16, 3.01, 0.05], [0.04, -0.07, 2.32]]}, {"site": "O1", "mean": -2.01, "tensor": [[-2.8, 0, 0], [0, -1.48, -0.15], [0, -0.12, -1.74]]}, {"site": "O2", "mean": -2.12, "tensor": [[-1.91, 0, 0], [0, -2.14, -0.03], [0, 0.05, -2.32]]}, {"site": "O3", "mean": -2.2, "tensor": [[-1.85, 0, 0], [0, -2.75, 0.06], [0, -0.07, -1.98]]}, {"site": "O4", "mean": -2.16, "tensor": [[-2.08, 0, 0], [0, -2.02, -0.09], [0, -0.06, -2.38]]}, {"site": "O5", "mean": -2.1, "tensor": [[-2.4, 0.39, -0.08], [0.53, -1.82, 0.14], [0.02, 0, -2.09]]}, {"site": "O6", "mean": -2.04, "tensor": [[-2.48, 0.34, 0.05], [0.36, -1.85, 0.01], [0.07, -0.04, -1.79]]}, {"site": "O7", "mean": -2.13, "tensor": [[-2.16, -0.09, -0.15], [-0.08, -1.78, -0.14], [-0.17, -0.14, -2.44]]}, {"site": "O8", "mean": -2.05, "tensor": [[-1.81, 0.31, 0.13], [0.25, -2.51, 0.09], [0.14, 0.07, -1.82]]}, {"site": "O9", "mean": -2.16, "tensor": [[-1.79, -0.22, 0.13], [-0.24, -2.54, -0.05], [0.15, -0.04, -2.16]]}], "infrared_active_frequencies_cm-1": [48, 53, 63, 64, 67, 72, 72, 77, 81, 82, 84, 88, 92, 96, 96, 102, 104, 107, 113, 119, 119, 124, 128, 131, 132, 138, 146, 147, 148, 154, 157, 161, 172, 172, 176, 182, 183, 183, 186, 191, 193, 194, 197, 212, 212, 216, 216, 222, 225, 227, 230, 246, 247, 248, 253, 259, 260, 270, 275, 281, 282, 284, 285, 293, 296, 300, 314, 316, 327, 338, 352, 354, 388, 394, 396, 403, 404, 424, 425, 434, 444, 451, 453, 462, 466, 470, 477, 487, 487, 491, 539, 567, 577, 578, 584, 587, 595, 611, 616, 628, 631, 644, 647, 666, 671, 679, 690, 691, 691, 717, 735, 739, 748], "permittivity_that_each_adds": [0.03, 0.0, 0.0, 0.42, 0.2, 0.0, 0.0, 0.0, 0.1, 0.0, 0.0, 0.04, 0.05, 0.14, 0.11, 0.08, 0.0, 0.01, 0.21, 0.1, 0.0, 0.1, 0.01, 0.0, 0.01, 0.03, 0.0, 0.04, 0.61, 0.0, 0.0, 0.12, 0.01, 0.0, 0.0, 0.06, 0.01, 0.01, 0.2, 0.0, 0.0, 0.04, 0.03, 0.23, 0.02, 0.05, 0.01, 0.01, 0.14, 0.05, 0.0, 0.23, 0.03, 0.14, 0.12, 0.25, 0.0, 0.02, 0.0, 0.52, 0.01, 0.0, 0.23, 0.01, 0.58, 0.02, 0.14, 0.0, 0.0, 0.02, 0.01, 0.0, 0.02, 0.0, 0.03, 0.0, 0.0, 0.02, 0.0, 0.02, 0.0, 0.0, 0.0, 0.0, 0.12, 0.02, 0.24, 0.04, 0.0, 0.06, 0.01, 0.16, 0.01, 0.0, 0.0, 0.21, 0.01, 0.01, 0.07, 0.0, 0.01, 0.0, 0.02, 0.02, 0.0, 0.0, 0.0, 0.02, 0.02, 0.0, 0.0, 0.0, 0.01], "other_optical_frequencies_cm-1": [3, 51, 67, 71, 77, 90, 101, 122, 133, 136, 156, 175, 188, 193, 211, 229, 247, 251, 269, 282, 296, 301, 331, 380, 431, 457, 466, 479, 567, 592, 617, 643, 678, 749], "highest_polar_longitudinal_frequency_cm-1": 755}, "ground_state": {"method": "r²SCAN", "program": "dft", "energy_above_hull_meV_per_atom": 42, "magnetic_order": "none"}, "notes_on_the_results": {"notes": ["Of the 6.82 that the ions add to the mean permittivity, 0.61 comes from the vibration at 148 cm⁻¹ (kinetic energy 36% Ba, 33% Ga and 31% O) and 0.58 from that at 296 cm⁻¹ (76% O and 21% Ga). The lowest vibration that adds 0.1 or more is at 64 cm⁻¹ (43% Ba, 35% Ga and 21% O), and adds 0.42. The polar vibrations' mean frequency, weighted by what each adds and taken over inverse squares, is 142 cm⁻¹.", "The lowest optical vibration's kinetic energy is 62% Ba, 25% Ga and 13% O, and the highest one's 93% O.", "The lowest frequency is too near zero to tell whether the crystal would distort, since for such a vibration a real one under 20 cm⁻¹ can't be told from an imaginary one.", "The stiffness against its softest strain is too small, or too uncertain, to tell whether the structure is mechanically stable."]}, "run_times": {"this_property": ["r²SCAN DFPT Γ-point phonons, permittivity and Born charges with their ground state (50 atoms, 16 k-points, further k-points of its own for the field's response): 4.6 min on 16 vCPUs (AMD EPYC)."]}}